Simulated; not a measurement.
{"formula": "Zr4Fe2In5", "space_group": "P2/m", "property": "relaxed structure and formation energy", "method": {"name": "r²SCAN", "program": "dft", "known_error": "On magnetic metals in our tests, it missed measured formation enthalpies by 0.08 eV per atom and volumes by 2% on average. Its competing phases and elements may have used any of our builds. Put on one zero, their energies agreed within 0.13 meV per atom in nine of ten, but about one magnetic run in fifty ended in another state."}, "notes": ["A learned potential took the relaxation's first steps, and DFT finished it. No distortion of lower symmetry was looked for, except any that an order of spins or orbitals brings, so the crystal may be unstable against one.", "The hull is built from a list of measured and predicted phases of these elements, in the same method. Most of those were relaxed by a learned potential and then loosely by DFT, which in a few left the potential's cell as it was.", "In our tests the cohesive energies of 22 transition metals missed by 0.4 eV per atom on average, and a compound carries its elements' errors in proportion.", "The states at the Fermi level are averaged over about 0.1 eV.", "A label such as Zr1 counts that element's sites, in the structure's order.", "Our list of phases has no other structure of this formula, so none was compared.", "r²SCAN puts the magnetic metals Cr, Fe and Co too low in energy beside many of their compounds, so one that has been made can seem unstable, most of all where that element is among its competing phases. In our tests, the formation energies of CoSb, Co₂P, Zr₂Co, HfCo₂, FeGe, FeSi and Cr₃Si lay about 0.1 to 0.2 eV per atom above measured ones, but those of Pt's alloys with Cr or Fe (CrPt₃, FePt, FePt₃ and Fe₃Pt) lay about as far below.", "r²SCAN can give a metal moments that are too large, or that the real one lacks, and can choose the wrong order."], "structure": {"cell": {"a": 7.52, "b": 3.331, "c": 9.073, "beta": 95.14}, "sites": [["Zr", "2m", 0.2946, 0, 0.5626], ["Zr", "2m", 0.317, 0, 0.158], ["Fe", "2n", 0.4265, 0.5, 0.3691], ["In", "1b", 0, 0.5, 0], ["In", "2n", 0.0431, 0.5, 0.3325], ["In", "2n", 0.3439, 0.5, 0.8593]], "relaxed_in": "r²SCAN", "before_relaxation": {"source": "a calculated one, made by putting other elements into a structure from the Materials Project or the Crystallography Open Database and relaxing it with the learned potential PET-OMat", "space_group": "P2/m", "cell": {"a": 7.571, "b": 3.277, "c": 9.175, "beta": 94.68}, "sites": [["Zr", "2m", 0.3025, 0, 0.5624], ["Zr", "2m", 0.3142, 0, 0.1628], ["Fe", "2n", 0.4205, 0.5, 0.3638], ["In", "1b", 0, 0.5, 0], ["In", "2n", 0.0393, 0.5, 0.3352], ["In", "2n", 0.3448, 0.5, 0.8602]]}}, "values": {"formation_energy_eV_per_atom": -0.315, "energy_above_hull_meV_per_atom": 42, "cohesive_energy_eV_per_atom": 4.32, "band_gap_eV": 0.0, "states_at_fermi_level_per_eV_per_atom": 0.46, "unenhanced_sommerfeld_coefficient_mJ_per_K2_per_mol_of_atoms": 1.08, "density_g_per_cm3": 7.71, "volume_Å3_per_atom": 20.58, "magnetic_order": "ferromagnetic", "kind_of_order_is_decided_in_this_method": true, "net_moment_μB_per_formula_unit": 1.82, "dimensions_of_bonding": 3, "is_polar": false, "nearest_neighbours_Å": {"Fe–Fe": 2.53, "Zr–Fe": 2.61, "Fe–In": 2.81, "In–In": 2.98}, "neighbours": {"Zr1": "4 Fe (2 at 2.67 and 2 at 2.71 Å), 6 In (4 at 3.16 and 2 at 3.25 Å) and 3 Zr (2 at 3.33 and 1 at 3.39 Å)", "Zr2": "2 Fe at 2.61 Å (79° apart), 8 In at 3.06 to 3.20 Å and 2 Zr at 3.33 Å", "Fe": "1 Fe at 2.53 Å, 6 Zr (2 at 2.61, 2 at 2.67 and 2 at 2.71 Å) and 2 In at 2.81 and 2.87 Å", "In1": "6 In (2 at 2.98, 2 at 3.01 and 2 at 3.33 Å) and 4 Zr at 3.15 Å", "In2": "1 Fe at 2.87 Å, 5 In at 3.01 to 3.33 Å and 6 Zr (2 at 3.16, 2 at 3.18 and 2 at 3.25 Å)", "In3": "1 Fe at 2.81 Å, 5 In at 2.98 to 3.33 Å and 6 Zr (2 at 3.06, 2 at 3.16 and 2 at 3.20 Å)"}, "lowest_mixture_of_other_formulas": [{"formula": "Zr2In3", "space_group": "P4/m", "share_of_atoms": 0.758, "formation_energy_eV_per_atom": -0.42, "structure_is_from": "Alexandria"}, {"formula": "ZrFe2", "space_group": "Fd-3m", "share_of_atoms": 0.121, "formation_energy_eV_per_atom": -0.199, "structure_is_from": "the Materials Project"}, {"formula": "ZrFe5", "space_group": "F-43m", "share_of_atoms": 0.121, "formation_energy_eV_per_atom": -0.113, "structure_is_by_analogy": true}], "energy_above_that_mixture_meV_per_atom": 42}, "notes_on_the_results": {"notes": ["The formation energy is relative to ω-Zr (lower in r²SCAN than its usual form), ferromagnetic bcc Fe and tetragonal In.", "The relaxed crystal is itself among the listed phases, one built by analogy with a form of Zr₄Co₂In₅."]}, "run_times": {"relaxation_and_ground_state": ["The learned potential PET-OMat, first guess at the structure, which DFT may not use (11 atoms): 7 s on 4 vCPUs (AMD EPYC).", "r²SCAN single point, 2 runs (11 atoms): 19 s (192 k-points, light settings) and 20 s (48 k-points, spin-polarised) on 4 vCPUs (AMD EPYC).", "r²SCAN single point, 31 runs (spin-polarised): from 10 s (11 atoms, 216 k-points, light settings) to 2.8 min (44 atoms, 128 k-points) on 16 vCPUs (AMD EPYC), summing to 16 min.", "r²SCAN relaxation (11 atoms, 168 k-points, spin-polarised, 6 steps): 26 s on 16 vCPUs (AMD EPYC).", "r²SCAN single point, 4 runs (11 atoms, spin-polarised, light settings): from 26 s (192 k-points) to 36 s (200 k-points) on 16 vCPUs (AMD EPYC), summing to 2.0 min.", "r²SCAN single point with band energies (11 atoms, 512 k-points, bands at 289 k-points, spin-polarised): 55 s on 16 vCPUs (AMD EPYC).", "Together these used 5.2 vCPU-hours."]}}